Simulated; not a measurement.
{"material": "amorphous SiO₂/largely crystalline HfO₂ with an oxide layer of 75% B and 25% Ti", "family": "dipole layers between amorphous silica and largely crystalline hafnia", "design": {"dopant": "B", "codopant": "Ti", "share": 25}, "added_cations_1e14_per_cm2": {"B": 5.44, "Ti": 1.81}, "method": "Learned potentials made this structure. NEP89 quenched the two films, and PET-MAD relaxed them, and then, with every mass set to 25 u, melted the middle of the stack at 5000 K, held it at 3200 K for 4.5 ps, cooled it to 1400 K in 9 ps and then to 100 K, and relaxed it. r²SCAN at 500 eV (PAW, Γ point, dipole correction) then relaxed it for up to 12 steps, towards 0.12 eV/Å. Atoms tagged 0 stayed where the potentials put them, and those tagged 2 moved as one body. The undoped stacks' and crystalline oxides' values were calculated beforehand in the DFT code, with the same PAW files. A threshold shift is the vacuum step of a blank, which is the same stack with a layer of HfO₂, less this stack's.", "check_against_measurements": "This method missed its check: for six elements, differences between mean shifts were 0.32 V off, where 0.25 was allowed and predicting no change gives 0.44. That supports a large change's direction, and not its size. The other quantities are unchecked. No measured shift was compared for B. Measured with Ti alone, in other stacks: about +0.25 V for 1 nm of its oxide (Maeng et al., Applied Physics Letters 96, 082905, 2010).", "limits": "There is no silicon channel, gate metal or fixed charge, and the layer was put at the interface by hand. The potentials have no explicit long-range electrostatics. PET-MAD's energies favour large dipoles more than r²SCAN's do, so it probably exaggerates differences between layers. The slab's free faces can set its gap. The melt's height is fixed by an assumed volume for each oxide, which the added thickness mostly repeats.", "note": "This is one small glass. Its step scatters from glass to glass by 0.6 to 1.2 V, depending on the layer, so only the mean of many is a prediction. A state's shares are as the DFT code divides it among the atoms, and another division would give other shares.", "zero_of_the_shifts": "The blank only adds HfO₂ to HfO₂, which should shift nothing, yet its vacuum step lies 0.26 ± 0.05 V from that of the stack with no layer, for an unknown cause. So the zero of these shifts is unsure by about that much, and those from the blank were mostly more negative than the measured ones. This layer's mean shift is negative from the blank and positive from the stack with no layer, so the calculation doesn't show which way it moves a threshold.", "threshold_shift_of_all_cells_V": {"mean": -0.088, "standard_error": 0.072, "cells": 128, "mean_from_the_stack_with_no_layer": 0.177}, "r2SCAN": {"vacuum_step_hafnia_less_silica_eV": -0.62, "slab_gap_eV": 3.538, "highest_filled_state_shares": {"O": 0.94, "Si": 0.0, "Hf": 0.02, "B": 0.02, "Ti": 0.01}, "lowest_empty_state_shares": {"O": 0.5, "Si": 0.49, "Hf": 0.0, "B": 0.0, "Ti": 0.01}, "threshold_shift_V": -1.024, "largest_force_left_eV_per_angstrom": 0.055, "dopants": {"B": {"effective_coordination_number": 3.13, "oxygen_bond_angstrom": 1.39, "share_of_its_oxygens_on_Si": 0.12, "share_of_its_oxygens_on_Hf": 0.65}, "Ti": {"effective_coordination_number": 4.73, "oxygen_bond_angstrom": 1.881, "share_of_its_oxygens_on_Si": 0.33, "share_of_its_oxygens_on_Hf": 0.44}}, "Si_O_Si_bridges": 44, "oxygens_on_one_Si": 7, "O_O_bonds": 0}, "structure_from_the_learned_potentials": {"cell_angstrom": [10.5, 10.5, 28.0], "elements": "O Si Si O O Si Si O O Si O O Si O O O O O Si O O O O O O O O O Si O O Si O O O Si Si O O O Si O O O Si O O Si O O Si Si Si O Si O O O O Si O O Si Si Si O Si Si O O O O O O Hf O Hf Hf O O O O Hf Hf O Hf O O O O O O Hf Hf O O Hf Hf O O Hf O O Hf Hf O O O O Hf Hf O O Hf O O Hf O O O O O Hf O O Hf O Hf O Hf O O O O Hf O O O Hf O O O O Hf B O B O Ti O O O O O O O B Ti O B B B O O O", "tags": "011101000001011010001111010101010000000011110111101000111001010111011001112211222121221112221211221122122221111211211122121212111222221211221121111111111111111111111", "positions_angstrom": [[0.079, 10.281, 7.374], [8.0, 3.344, 11.594], [6.823, 5.744, 10.376], [0.925, 3.684, 9.549], [1.404, 2.57, 7.17], [6.615, 3.216, 8.841], [5.028, 10.358, 6.738], [2.867, 2.865, 5.06], [10.083, 4.404, 7.393], [9.795, 4.608, 5.782], [2.537, 8.238, 8.142], [7.512, 2.714, 10.131], [1.362, 2.436, 5.548], [8.81, 8.149, 11.514], [4.729, 0.419, 10.767], [9.0, 10.304, 5.214], [7.507, 7.008, 9.627], [5.268, 10.115, 8.317], [1.043, 3.939, 7.97], [8.203, 4.44, 5.431], [9.016, 9.077, 8.983], [5.5, 6.234, 11.193], [1.128, 1.572, 11.374], [2.555, 9.561, 12.283], [4.459, 1.349, 6.434], [9.418, 0.161, 11.931], [0.972, 0.906, 5.158], [4.507, 8.308, 9.98], [0.024, 10.211, 5.736], [2.33, 3.88, 11.798], [4.045, 9.175, 6.205], [4.505, 1.985, 10.391], [6.815, 3.069, 7.214], [0.403, 8.743, 5.215], [2.076, 5.134, 7.575], [9.358, 0.05, 8.426], [3.682, 5.298, 7.797], [0.218, 3.483, 5.021], [10.279, 6.094, 5.332], [7.656, 1.917, 5.095], [4.156, 6.81, 10.503], [2.849, 7.011, 11.43], [7.774, 4.942, 11.409], [3.007, 2.213, 9.836], [0.621, 7.326, 5.955], [3.796, 5.69, 9.363], [3.345, 2.045, 13.443], [5.312, 9.703, 9.876], [6.844, 9.497, 10.314], [2.228, 7.192, 5.744], [1.835, 8.241, 11.744], [4.264, 2.882, 5.906], [7.805, 0.562, 5.96], [8.265, 0.832, 7.505], [10.038, 1.375, 11.136], [5.332, 2.297, 9.055], [6.419, 4.798, 9.11], [6.435, 10.212, 5.956], [4.238, 3.925, 7.163], [3.622, 3.46, 12.732], [4.31, 6.599, 7.043], [1.0, 8.466, 10.186], [3.308, 7.849, 6.753], [1.806, 2.884, 10.663], [1.037, 8.222, 8.648], [9.851, 1.067, 9.54], [7.058, 3.302, 5.643], [8.044, 8.43, 10.175], [4.794, 3.045, 11.601], [5.545, 3.432, 5.026], [0.199, 7.421, 7.54], [9.538, 2.85, 11.56], [2.176, 8.691, 17.673], [4.545, 3.647, 19.413], [4.178, 3.663, 21.453], [0.296, 3.666, 22.927], [5.949, 8.895, 18.933], [2.341, 0.379, 13.834], [5.593, 5.418, 20.97], [3.064, 5.413, 21.165], [2.738, 0.162, 22.976], [0.602, 7.888, 12.685], [6.841, 1.912, 22.553], [0.41, 5.272, 18.847], [8.315, 5.413, 21.165], [6.842, 8.912, 22.553], [10.071, 2.205, 17.0], [4.504, 0.095, 19.28], [7.881, 9.256, 17.96], [7.987, 7.161, 22.977], [5.547, 3.666, 22.925], [5.591, 1.916, 20.968], [3.333, 3.546, 17.703], [1.593, 8.91, 22.555], [7.504, 2.884, 13.077], [9.676, 3.503, 19.312], [1.592, 5.412, 22.556], [4.179, 7.163, 21.454], [6.905, 3.732, 18.553], [5.614, 5.269, 15.001], [1.592, 1.912, 22.553], [0.296, 0.166, 22.926], [4.566, 1.896, 17.436], [9.43, 3.663, 21.453], [9.428, 7.164, 21.453], [0.296, 7.167, 22.929], [0.342, 1.917, 20.97], [1.892, 6.037, 17.878], [9.456, 0.242, 19.23], [8.465, 7.18, 17.692], [3.459, 7.116, 17.221], [3.065, 8.912, 21.165], [8.394, 8.905, 14.098], [5.781, 5.438, 18.849], [7.988, 0.162, 22.976], [1.71, 3.598, 18.941], [3.315, 10.475, 17.501], [9.363, 5.271, 17.532], [2.737, 7.16, 22.978], [3.064, 1.915, 21.164], [10.018, 7.303, 19.1], [8.314, 8.914, 21.165], [8.475, 3.374, 17.297], [2.738, 3.662, 22.979], [4.392, 5.237, 17.432], [9.428, 0.164, 21.452], [1.139, 1.823, 14.963], [0.535, 1.924, 18.78], [2.054, 1.76, 17.168], [4.177, 0.164, 21.452], [5.546, 0.167, 22.926], [0.343, 5.417, 20.971], [8.314, 1.914, 21.163], [5.546, 7.166, 22.929], [0.475, 9.228, 18.609], [0.343, 8.916, 20.969], [1.69, 0.246, 19.073], [10.379, 10.024, 16.89], [6.843, 5.412, 22.555], [5.593, 8.916, 20.97], [4.454, 7.15, 19.237], [7.026, 7.079, 19.167], [7.988, 3.662, 22.978], [5.942, 1.867, 18.904], [1.818, 2.48, 15.949], [3.83, 4.761, 13.635], [8.191, 7.826, 14.898], [6.99, 0.138, 19.549], [9.678, 9.093, 12.867], [3.165, 10.363, 15.495], [2.37, 3.69, 15.907], [8.687, 1.397, 14.604], [7.084, 7.042, 14.682], [4.757, 8.886, 17.297], [0.39, 10.175, 14.11], [3.638, 6.562, 15.289], [8.068, 0.137, 18.574], [10.134, 0.697, 15.487], [7.712, 1.374, 17.808], [6.525, 6.118, 15.522], [4.318, 5.558, 14.648], [8.02, 2.584, 14.346], [6.838, 6.105, 16.877], [9.067, 7.559, 15.887], [7.894, 3.444, 15.405]]}, "structure_after_r2SCAN": {"cell_angstrom": [10.5, 10.5, 28.0], "elements": "O Si Si O O Si Si O O Si O O Si O O O O O Si O O O O O O O O O Si O O Si O O O Si Si O O O Si O O O Si O O Si O O Si Si Si O Si O O O O Si O O Si Si Si O Si Si O O O O O O Hf O Hf Hf O O O O Hf Hf O Hf O O O O O O Hf Hf O O Hf Hf O O Hf O O Hf Hf O O O O Hf Hf O O Hf O O Hf O O O O O Hf O O Hf O Hf O Hf O O O O Hf O O O Hf O O O O Hf B O B O Ti O O O O O O O B Ti O B B B O O O", "tags": "011101000001011010001111010101010000000011110111101000111001010111011001112211222121221112221211221122122221111211211122121212111222221211221121111111111111111111111", "positions_angstrom": [[0.079, 10.281, 7.374], [7.967, 3.278, 11.532], [6.831, 5.712, 10.338], [0.896, 3.627, 9.533], [1.404, 2.57, 7.17], [6.572, 3.185, 8.823], [5.028, 10.358, 6.738], [2.867, 2.865, 5.06], [10.083, 4.404, 7.393], [9.795, 4.608, 5.782], [2.537, 8.238, 8.142], [7.493, 2.656, 10.071], [1.362, 2.436, 5.548], [8.817, 8.006, 11.443], [4.724, 0.375, 10.752], [9.0, 10.304, 5.214], [7.488, 6.966, 9.548], [5.268, 10.115, 8.317], [1.043, 3.939, 7.97], [8.203, 4.44, 5.431], [8.997, 9.079, 8.975], [5.529, 6.206, 11.182], [1.086, 1.476, 11.379], [2.503, 9.46, 12.197], [4.459, 1.349, 6.434], [9.362, 0.028, 11.831], [0.972, 0.906, 5.158], [4.484, 8.267, 9.971], [0.024, 10.211, 5.736], [2.262, 3.781, 11.738], [4.045, 9.175, 6.205], [4.457, 1.922, 10.343], [6.815, 3.069, 7.214], [0.403, 8.743, 5.215], [2.076, 5.134, 7.575], [9.358, 0.05, 8.426], [3.682, 5.298, 7.797], [0.218, 3.483, 5.021], [10.279, 6.094, 5.332], [7.656, 1.917, 5.095], [4.168, 6.77, 10.518], [2.874, 6.91, 11.468], [7.798, 4.885, 11.336], [2.946, 2.083, 9.796], [0.621, 7.326, 5.955], [3.789, 5.673, 9.363], [3.324, 1.956, 13.366], [5.302, 9.655, 9.866], [6.826, 9.425, 10.317], [2.228, 7.192, 5.744], [1.805, 8.097, 11.759], [4.264, 2.882, 5.906], [7.805, 0.562, 5.96], [8.265, 0.832, 7.505], [9.995, 1.288, 11.134], [5.283, 2.272, 9.017], [6.375, 4.762, 9.097], [6.435, 10.212, 5.956], [4.238, 3.925, 7.163], [3.558, 3.375, 12.658], [4.31, 6.599, 7.043], [0.988, 8.296, 10.211], [3.308, 7.849, 6.753], [1.752, 2.774, 10.621], [1.059, 8.129, 8.675], [9.86, 1.074, 9.522], [7.058, 3.302, 5.643], [8.036, 8.375, 10.133], [4.732, 3.01, 11.523], [5.545, 3.432, 5.026], [0.199, 7.421, 7.54], [9.496, 2.763, 11.566], [2.066, 8.529, 17.494], [4.444, 3.462, 19.215], [4.084, 3.475, 21.257], [0.202, 3.478, 22.732], [5.865, 8.719, 18.746], [2.271, 0.302, 13.704], [5.499, 5.23, 20.774], [2.97, 5.225, 20.969], [2.644, -0.026, 22.78], [0.574, 7.745, 12.702], [6.748, 1.724, 22.358], [0.326, 5.094, 18.664], [8.221, 5.225, 20.969], [6.748, 8.724, 22.358], [9.977, 2.069, 16.807], [4.416, -0.073, 19.091], [7.802, 9.075, 17.775], [7.893, 6.973, 22.781], [5.453, 3.478, 22.729], [5.497, 1.728, 20.772], [3.234, 3.376, 17.524], [1.499, 8.722, 22.359], [7.381, 2.778, 12.955], [9.572, 3.313, 19.116], [1.498, 5.224, 22.36], [4.085, 6.975, 21.258], [6.808, 3.548, 18.4], [5.537, 5.173, 14.811], [1.498, 1.724, 22.357], [0.203, -0.022, 22.731], [4.462, 1.726, 17.247], [9.336, 3.475, 21.257], [9.335, 6.976, 21.258], [0.202, 6.979, 22.734], [0.248, 1.729, 20.774], [1.794, 5.875, 17.714], [9.361, 0.068, 19.042], [8.375, 6.994, 17.517], [3.355, 6.968, 17.068], [2.971, 8.724, 20.969], [8.305, 8.846, 14.001], [5.683, 5.256, 18.656], [7.894, -0.026, 22.78], [1.611, 3.423, 18.767], [3.212, 10.318, 17.333], [9.279, 5.103, 17.358], [2.643, 6.972, 22.782], [2.97, 1.727, 20.968], [9.93, 7.123, 18.918], [8.22, 8.726, 20.969], [8.374, 3.222, 17.149], [2.644, 3.474, 22.783], [4.296, 5.068, 17.24], [9.334, -0.024, 21.256], [1.019, 1.708, 14.789], [0.436, 1.747, 18.592], [1.943, 1.61, 16.983], [4.084, -0.024, 21.256], [5.452, -0.021, 22.73], [0.249, 5.229, 20.775], [8.22, 1.726, 20.968], [5.452, 6.978, 22.733], [0.378, 9.048, 18.438], [0.249, 8.728, 20.773], [1.589, 0.071, 18.892], [10.287, 9.886, 16.718], [6.749, 5.224, 22.359], [5.499, 8.728, 20.774], [4.358, 6.97, 19.04], [6.932, 6.9, 18.984], [7.894, 3.474, 22.782], [5.842, 1.676, 18.716], [1.685, 2.363, 15.785], [3.713, 4.698, 13.518], [8.055, 7.752, 14.772], [6.902, -0.045, 19.368], [9.646, 8.97, 12.814], [3.069, 10.224, 15.335], [2.218, 3.579, 15.756], [8.571, 1.276, 14.45], [6.895, 7.046, 14.585], [4.654, 8.729, 17.13], [0.323, 10.068, 13.976], [3.577, 6.493, 15.136], [7.977, -0.039, 18.388], [10.016, 0.575, 15.348], [7.62, 1.196, 17.622], [6.419, 6.024, 15.369], [4.242, 5.486, 14.499], [7.898, 2.46, 14.219], [6.761, 5.916, 16.706], [8.958, 7.379, 15.704], [7.756, 3.315, 15.272]]}, "run_times": ["melt and quench of 2 cells with the learned potential PET-MAD, 64 runs (165 atoms): 2,406 to 5,073 s each on 4 vCPUs (AMD EPYC, Intel Xeon).", "r²SCAN relaxation, 128 runs (165 atoms): 118 to 1,093 s each on 16 vCPUs (AMD EPYC, Intel Xeon).", "HSE06 single point, 4 runs (165 atoms): 463 to 652 s each on 16 vCPUs (AMD EPYC, Intel Xeon)."]}